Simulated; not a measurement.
{"formula": "CsRbEu2Bi2", "space_group": "P4mm", "property": "effective masses", "method": {"name": "r²SCAN+rVV10 without spin–orbit coupling or phonons, as the bare bands' conductivity masses, averaged over each edge's carriers at 300 K", "program": "The DFT code and BoltzTraP2 26.3.1", "known_error": "We have no test on magnets or on bands as narrow as its holes', whose masses depend strongly on the functional, and whose real carriers often hop as small polarons."}, "notes": ["A carrier's mass is the harmonic mean over directions.", "The distance to the next band is the least at one k-point, among the states within 0.1 eV of the edge.", "A density-of-states mass is that of one band with both spins which would hold as many carriers.", "The moments are held in their order, which a real crystal may have lost at 300 K. Another order, even of nearly the same energy, can halve or double a heavy mass.", "Values are capped at 50 mₑ. A heavier mass is only rough, and the interpolation's noise can make it far too light.", "r²SCAN+rVV10 puts europium's filled 4f states too high, so the holes here may be theirs where a real crystal's aren't.", "Coordinates of k are in the reciprocal axes of the conventional cell.", "The remaining notes are on the crystal's structure and ground state.", "r²SCAN can make the volume of a compound of divalent Eu 5% too small.", "r²SCAN puts europium's filled 4f states too high, so the real gap may be much wider than r²SCAN's.", "The ground state's two gaps alone don't show whether spin–orbit coupling has inverted the bands.", "With spin–orbit coupling a gap in r²SCAN+rVV10 is usually too narrow, unless the bands are inverted, so it needn't be nearer the real one than the gap without.", "r²SCAN+rVV10 can choose the wrong magnetic order, or give one to a crystal that really has none."], "caution": "Some of these results are doubtful; see the notes after them.", "values": {"electron_mass_mₑ": 0.58, "electron_masses_by_direction_mₑ": {"in the ab plane": 0.63, "along c": 0.5}, "electron_density_of_states_mass_mₑ": 0.51, "effective_density_of_conduction_states_at_300_K_per_cm3": 9.1e+18, "conduction_bottom_at": "Γ", "distance_to_the_next_conduction_band_of_its_spin_eV": 0.1, "distance_to_the_conduction_bottom_of_the_other_spin_eV": 0.0, "hole_mass_mₑ": 49, "hole_masses_by_direction_mₑ": {"in the ab plane": 34, "along c": "over 50"}, "hole_density_of_states_mass_mₑ": 36, "effective_density_of_valence_states_at_300_K_per_cm3": 5.5e+21, "valence_top_at": "near k = (0.29, 0.29, 0.5)", "distance_to_the_next_valence_band_of_its_spin_eV": 0.0, "distance_to_the_valence_top_of_the_other_spin_eV": 0.94}, "structure": {"cell": {"a": 5.589, "c": 8.842}, "sites": [["Cs", "1a", 0, 0, 0], ["Rb", "1b", 0.5, 0.5, 0.2666], ["Eu", "2c", 0.5, 0, 0.6336], ["Bi", "1a", 0, 0, 0.4316], ["Bi", "1b", 0.5, 0.5, 0.8374]], "relaxed_in": "r²SCAN+rVV10", "starting_structure": "a calculated one from the Open Quantum Materials Database"}, "ground_state": {"method": "r²SCAN+rVV10", "program": "dft", "energy_above_hull_meV_per_atom": 17, "magnetic_order": "ferromagnetic", "kind_of_order_is_decided_in_this_method": false}, "notes_on_the_results": {"notes": ["Spin–orbit coupling, which is left out, takes much of r²SCAN+rVV10's gap, so the real masses may be far from these, and even several times lighter.", "Holes, whose edge lies at a point near k = (0.29, 0.29, 0.5): 34.2 mₑ in the ab plane and 460 along c, with a harmonic mean of 49.4. Their density-of-states mass, that of one band with both spins which would hold as many carriers as all their valleys do, is 36.2 mₑ. At the edge's own wavevector, the next band of its spin lies 0.03 eV lower. Among the states within 0.1 eV of the edge, that vertical distance falls to zero. The other spin's edge lies about 0.94 eV lower.", "HSE06 puts the valence top at M, so the holes' masses may differ from these.", "The gap of these bands, 0.29 eV, is well under HSE06's, 1.18, so their edges may be other states than the real ones, or have other shapes.", "The remaining notes are on the crystal's structure and ground state.", "The magnetic order is undecided, since the lowest states are too close to rank with confidence."]}, "run_times": {"this_property": ["r²SCAN+rVV10 single point with band energies, 6 runs (6 atoms, 200 k-points, spin-polarised): from 25 s (bands at 83 k-points) to 59 s (bands at 320 k-points) on 16 vCPUs (Intel Xeon), summing to 3.8 min.", "r²SCAN+rVV10 single point with band energies (6 atoms, 200 k-points, bands at 1 k-point, spin-polarised): 42 s on 4 vCPUs (Intel Xeon).", "BoltzTraP2, band interpolation and Boltzmann transport (6 atoms, 17 bands, 284 irreducible k-points): 11 s on 4 vCPUs (AMD EPYC).", "Together these used 65 vCPU-minutes."]}}